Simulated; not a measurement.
{"formula": "YZnSn2", "space_group": "P4/mmm", "property": "relaxed structure and formation energy", "method": {"name": "r²SCAN", "program": "dft", "known_error": "On alloys and other crystals with few anions or none in our tests, it missed measured formation enthalpies by 0.05 eV per atom and volumes by 1.5% on average. Its competing phases and elements may have used any of our builds. Put on one zero, their energies agreed within 0.13 meV per atom in nine of ten, but about one magnetic run in fifty ended in another state."}, "notes": ["A learned potential took the relaxation's first steps, and DFT finished it. No distortion of lower symmetry was looked for, except any that an order of spins or orbitals brings, so the crystal may be unstable against one.", "The values with spin–orbit coupling rest on a further run, with no atom moved. All the others leave it out.", "The hull is built from a list of measured and predicted phases of these elements, in the same method. Most of those were relaxed by a learned potential and then loosely by DFT, which in a few left the potential's cell as it was.", "In our tests the cohesive energies of 22 transition metals missed by 0.4 eV per atom on average, and a compound carries its elements' errors in proportion.", "The states at the Fermi level are averaged over about 0.1 eV.", "The formation energy is relative to hcp Y (ferromagnetic in r²SCAN, unlike the real metal; the moments lower that metal by about 40 meV per Y atom), hcp Zn and grey Sn.", "r²SCAN puts grey tin, the reference for Sn, about 0.1 eV per atom too far below white tin, the metal (against the real difference in Mehl et al., arXiv:2010.07168). So a metal's formation energy can be about 0.1 eV too high for each Sn atom, as our fit to measured intermetallics also finds, with a wide scatter. That changes its energy above the hull only where elemental Sn is a competing phase."], "structure": {"cell": {"a": 4.589, "c": 4.395}, "sites": [["Y", "1a", 0, 0, 0], ["Zn", "1c", 0.5, 0.5, 0], ["Sn", "2e", 0, 0.5, 0.5]], "relaxed_in": "r²SCAN", "before_relaxation": {"source": "a calculated one from the Alexandria database", "space_group": "P4/mmm", "cell": {"a": 4.626, "c": 4.401}, "sites": [["Y", "1a", 0, 0, 0], ["Zn", "1c", 0.5, 0.5, 0], ["Sn", "2e", 0, 0.5, 0.5]]}}, "values": {"formation_energy_eV_per_atom": -0.408, "energy_above_hull_meV_per_atom": 106, "cohesive_energy_eV_per_atom": 3.44, "band_gap_eV": 0.0, "states_at_fermi_level_per_eV_per_atom": 0.47, "unenhanced_sommerfeld_coefficient_mJ_per_K2_per_mol_of_atoms": 1.11, "density_g_per_cm3": 7.03, "volume_Å3_per_atom": 23.14, "magnetic_order": "none", "formation_energy_with_spin_orbit_eV_per_atom": -0.409, "band_gap_with_spin_orbit_eV": 0.0, "states_at_fermi_level_with_spin_orbit_per_eV_per_atom": 0.47, "dimensions_of_bonding": 3, "is_polar": false, "nearest_neighbours_Å": {"Y–Sn": 3.18, "Zn–Sn": 3.18}, "neighbours": {"Y": "8 Sn at 3.18 Å and 4 Zn at 3.25 Å [cuboctahedron]", "Zn": "8 Sn at 3.18 Å and 4 Y at 3.25 Å", "Sn": "4 Y at 3.18 Å, 4 Zn at 3.18 Å and 4 Sn at 3.25 Å [cuboctahedron]"}, "lowest_mixture_of_other_formulas": [{"formula": "YZnSn", "space_group": "P6_3/mmc", "share_of_atoms": 0.75, "formation_energy_eV_per_atom": -0.685, "structure_is_from": "the Materials Project"}, {"formula": "Sn", "share_of_atoms": 0.25}], "energy_above_that_mixture_meV_per_atom": 106}, "notes_on_the_results": {"notes": ["Another structure of this formula, one from the Materials Project in space group P4/nmm, lies 74 meV per atom below the crystal. That structure has a formation energy of −0.482 eV per atom and 23.2 Å³ per atom, and is listed with 8 atoms in its primitive cell. On its own mesh of k-points, that structure's gap is zero in r²SCAN. The Materials Project or the COD lists a sample in that space group.", "No lower state came from starting with parallel or opposed spins."]}, "run_times": {"relaxation_and_ground_state": ["The learned potential PET-MAD, first guess at the structure, which DFT may not use (4 atoms): 17 s on 4 vCPUs (AMD EPYC).", "r²SCAN single point, 12 runs: from 5 s (4 atoms, 320 k-points, light settings) to 14 s (8 atoms, 192 k-points, spin-polarised, light settings) on 4 vCPUs (Intel Xeon), summing to 1.8 min.", "r²SCAN relaxation (4 atoms, 384 k-points, 5 steps): 10 s on 4 vCPUs (Intel Xeon).", "r²SCAN relaxation (4 atoms, 2,200 k-points, 5 steps): 7 s on 16 vCPUs (AMD EPYC).", "r²SCAN single point with band energies (4 atoms, 432 k-points, bands at 228 k-points): 18 s on 4 vCPUs (Intel Xeon).", "r²SCAN single point with density of states (4 atoms, 1,458 k-points): 14 s on 4 vCPUs (Intel Xeon).", "r²SCAN+SOC single point with density of states (4 atoms, 1,458 k-points): 11 s on 16 vCPUs (Intel Xeon).", "Together these used 16 vCPU-minutes."]}}